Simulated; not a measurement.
{"formula": "ZnGeN2", "space_group": "Pna2_1", "property": "point defect", "of": {"defect": "C on N's site", "site": ["N", "4a", 0.0979, 0.1403, 0.393]}, "method": {"name": "r²SCAN supercell at one k-point, searched from several starting structures in PBEsol, relaxed in VASP, given its energies by single points in our DFT code, corrected for its size, and set against HSE06's band edges", "program": "VASP 6.6.1 for the supercells' structures, with our DFT code for their energies, our DFT code for the band edges and the permittivity, and pydefect 0.10.1 for the correction", "known_error": "Twenty-four acceptors' levels were 0.26 eV from measured ones on average, and mostly too deep; formation energies were 0.5 eV off for Schottky and Frenkel pairs, nearly all in halides, and a like calculation of neutral oxygen vacancies was 0.8 eV off. All those tests but the oxygen vacancies' had VASP's energies for the supercells, and not our DFT code's. The cells weren't relaxed again in our DFT code, which would usually change the energies only slightly. A capture's relaxation and emission peak are more sensitive to that."}, "notes": ["The remaining notes are on the crystal's structure and ground state.", "The gap in r²SCAN is typically 20 to 30% too narrow, by our tests."], "caution": "Some of these results are doubtful; see the notes after them.", "values": {"host_band_gap_eV": 3.25, "stable_charges": null, "transition_levels": [{"charges": "+3/+1", "above_valence_band_eV": null, "below_conduction_band_eV": null}, {"charges": "+1/0", "above_valence_band_eV": null, "below_conduction_band_eV": null}, {"charges": "0/-1", "above_valence_band_eV": 1.4, "below_conduction_band_eV": 1.85}], "formation_energy_with_fermi_level_at_valence_band_top_eV": {"+3": null, "+2": null, "+1": null, "0": 2.58, "-1": 3.98}, "formation_energy_with_fermi_level_in_mid_gap_eV": 2.35, "growth_for_these_energies": {"chemical_potentials_from_elements_at_0_K_eV": {"C": 0.0, "N": -0.67}, "in_equilibrium_with": ["elemental C", "elemental Ge", "elemental Zn"]}, "unpaired_electrons": {"+3": null, "+1": 0, "0": 1, "-1": 0}, "capture_of_a_carrier": {"charge_before": 0, "captures": "electron", "zero_phonon_line_eV": 1.85, "relaxation_energy_eV": 0.5, "mean_phonon_energy_meV": 59, "huang_rhys_factor": null, "classical_barrier_to_nonradiative_capture_eV": null, "emission_peak_if_radiative_eV": 1.35, "emission_width_at_300_K_eV": 0.45}}, "structure": {"cell": {"a": 5.447, "b": 6.425, "c": 5.187}, "sites": [["Zn", "4a", 0.0837, 0.1245, 0], ["Ge", "4a", 0.0766, 0.6254, 0.0009], ["N", "4a", 0.0661, 0.61, 0.3596], ["N", "4a", 0.0979, 0.1403, 0.393]], "relaxed_in": "r²SCAN", "starting_structure": "a measured one from the Crystallography Open Database"}, "ground_state": {"method": "r²SCAN", "program": "our DFT code", "energy_above_hull_meV_per_atom": 0, "magnetic_order": "none"}, "notes_on_the_results": {"notes": ["Charges from +3 to −1 were calculated, in a supercell of 64 atoms whose images lie 9.9 Å apart. There, at one k-point, VASP relaxed 16 defect structures with PBEsol, and then, with r²SCAN, the best at each charge that the defect held. A relaxation stops, often at its first step in the second functional, once it is predicted to gain under 4 meV more in the first or 8 meV in the second, and that gain is counted. One that runs out of steps may have up to 50 meV left. The size correction (after Kumagai and Oba) uses a static permittivity of 9.6 to 10.5 by axis. Of two sites it is on the one that is lowest at a charge of −1, by 0.04 eV in PBEsol. Its other charges were started only there, and on another site its levels may differ.", "Aligned by the mean electrostatic potential, HSE06's valence-band top lies 0.63 eV below r²SCAN's, and its conduction-band bottom 0.28 eV above r²SCAN's, whose gap is 2.34 eV with the supercell's settings. Unless it is said below, a deep level stays put while those edges move, so its depth changes by that edge's shift.", "The formation energies and levels are from single points in our DFT code with r²SCAN, at the same k-point, on the structures that VASP relaxed: the perfect cell's and the defect's at charges of +3, +2, +1, 0 and −1, and also as the trapped hole distorts it. The elements' energies are our DFT code's too, as the chemical potentials are. The structures, the spins, the orbitals that decide which states count and the relaxation that follows a capture are VASP's. So are r²SCAN's own gap and band edges above.", "At a charge of −1, it has 2 Ge at 1.87 Å and 2 Zn at 1.98 Å, where N had 2 Ge at 1.86 Å and 2 Zn at 2.04 Å. At a charge of 0, with one unpaired electron and 44% of the atoms' spin on one C, it has 2 Ge at 1.91 Å and 2 Zn at 2.03 to 2.08 Å, where N had 2 Ge at 1.86 Å and 2 Zn at 2.04 Å. At a charge of +3, it has 1 N at 1.21 Å, where N had 2 Ge at 1.86 Å and 2 Zn at 2.04 Å, and lies 1.6 Å off the site, and one Ge atom has moved 0.8 Å off its site.", "By these energies the crystal can't form from N₂ at 1000 K and 1 bar (−1.03 eV for N), so the growth that needs the least of that gas is taken, whether or not it is the best.", "At a charge of 0 the defect can capture an electron from the conduction-band bottom, which frees 1.85 eV. The atoms then move, by 1.5 amu^½ Å in mass-weighted distance, and give 0.50 eV to phonons, so the emission peaks at 1.35 eV. Of that relaxation, 0.17 eV is the correction for the cell's size, mostly for the ions' polarisation beyond it. The motion and its forces are only those within the cell. By the forces that set off that motion, the phonons' mean energy is 59 meV. That makes the band 0.40 eV wide at half its height in the cold, and 0.45 eV at 300 K. The classical barrier to capture and the Huang–Rhys factor are too sensitive to the small forces that were left on the initial structure to be given. Any error in HSE06's gap passes into these energies. Stiff modes rule the phonons' mean energy, so a Huang–Rhys factor made from it would be a lower bound. In our tests in GaN, this method's emission peaks were 0.15 to 0.9 eV too low.", "The closed shell at a charge of +1 came out unstable beside a stable open one, from whose structure it wasn't started. So a lower form or spin of it may have been missed, and its energy and levels aren't settled.", "These numbers aren't settled, and are only for information. With the Fermi level at the valence-band top, the formation energy came out at 3.48 eV at a charge of +1.", "The size correction reaches 1.5 eV, so the energy at a charge of +3 is less sure. Its structure at a charge of +1 isn't described here, and may differ by bonds that are broken or made. Only the nearest neighbours are listed, so longer bonds may be left out. HSE06 often makes so wide a gap too narrow, by a few tenths of an eV or, in the widest, by over 2 eV, so levels may lie further from one edge or both than is given, and one just inside the true gap may be missed. The edges' error also passes into the formation energies of charged states, and of those with a shallow or localised carrier.", "With two or more holes, this defect may have a lower structure than the search found, since the atoms around it can then bond or move in more ways than were tried. So the values that this is likeliest to change aren't given, and the others are for the structures that were found."]}, "run_times": {"this_property": ["Our DFT code, r²SCAN single point, 8 runs: from 8 s (16 atoms, 54 k-points) to 77 s (64 atoms, 1 k-point, spin-polarised) on 4 vCPUs, summing to 5.2 min.", "Our DFT code, HSE06 single point (16 atoms, 54 k-points): 57 s on 16 vCPUs (Intel Xeon).", "Our DFT code, r²SCAN single point with band energies, 2 runs (16 atoms, 108 k-points): 27 s (bands at 14 k-points) and 30 s (bands at 4 k-points) on 4 vCPUs (Intel Xeon).", "Our DFT code, r²SCAN DFPT Γ-point phonons, permittivity and Born charges with their ground state (16 atoms, 96 k-points, 800-point k-mesh for the field's response in a reduced basis): 14 min on 16 vCPUs (AMD EPYC).", "pydefect, finite-size charge corrections, 26 runs: 2 to 3 s each on 4 vCPUs, summing to 62 s.", "Its runs, timed or not, include those on the perfect crystal, and any on an element, but not those behind its hull of competing phases."]}}